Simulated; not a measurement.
{"formula": "Sr3Au2Bi2", "space_group": "C2/m", "property": "orbital make-up of the electronic states", "method": {"name": "r²SCAN+rVV10, with Löwdin's projections of the states", "program": "our DFT code", "known_error": "In our tests on 61 crystals, our DFT code and VASP agreed within 0.05 eV on a centre and 1 point on a share nine times in ten, but another choice of orbitals often changes a share by 10 to 60% of itself, and typically moves a centre by 0.1 eV, or by 0.3 for an early metal's d and 0.7 for a metal's p."}, "notes": ["Our DFT code projects the states on free atoms' orbitals, made orthogonal by Löwdin's method, and our own script averages over energy, so counts and shares are approximate.", "A shell's centre is the mean energy of the middle 80% of its filled states, over all its element's atoms, and its marks are the means around their 10% and 90% points. Its count includes its share of the bonds, so a formally empty shell has one too.", "Energies are from the Fermi level, and states are counted down to −12 eV, or −17 for Bi 6s and Bi 6p. A shell may have gaps between its marks, so its centre is a mean and needn't be a level. Weight in a distant band can pull a mark far out, and the centre too.", "Densities of states are of both spins, and are converged to about 5%, except beside narrow peaks and in dips. Those at the Fermi level are averaged over about 0.1 eV, so beside a steep edge they take in its tail.", "The rest of the states lies in shells that aren't named, such as most elements' outer s, or in no orbital, as between the atoms. Most metals' empty p shells aren't projected on, so their neighbours' counts and shares take in part of that weight.", "The empty d shell of Sr is projected on for the shares, and not for the counts.", "The d shell of Sr is wide enough to take in part of the neighbours' states, so its weight at the Fermi level can be too high.", "These states are calculated without spin–orbit coupling, which would split Au 5d and Bi 6p."], "values": {"filled_shells": {"Au 5d": {"electrons_per_atom": 9.8, "centre_eV": -4.36, "lower_mark_eV": -5.4, "upper_mark_eV": -3.2}, "Bi 6s": {"electrons_per_atom": 1.8, "centre_eV": -10.82, "lower_mark_eV": -11.4, "upper_mark_eV": -8.5}, "Bi 6p": {"electrons_per_atom": 4.4, "centre_eV": -2.11, "lower_mark_eV": -4.2, "upper_mark_eV": -0.7}}, "states_at_the_fermi_level_per_eV_per_atom": 0.4, "mean_states_per_eV_per_atom_in_ranges_from_the_fermi_level": {"−1.5 to 0 eV": 0.49, "−0.3 to 0 eV": 0.35, "0 to 0.3 eV": 0.44, "0 to 1.5 eV": 0.38}, "shares_at_the_fermi_level_percent": {"Bi 6p": 43, "Sr 4d": 32, "Au 5d": 4, "Bi 6s": 2, "the rest": 19}, "states_at_the_fermi_level_per_eV_per_atom_of_its_element": {"Sr 4d": 0.3, "Au 5d": 0.056, "Bi 6s": 0.029, "Bi 6p": 0.6}}, "structure": {"cell": {"a": 11.818, "b": 4.77, "c": 8.155, "beta": 108.87}, "sites": [["Sr", "2a", 0, 0, 0], ["Sr", "4i", 0.1664, 0, 0.6554], ["Au", "4i", 0.3101, 0, 0.0557], ["Bi", "4i", 0.4517, 0, 0.6692]], "relaxed_in": "r²SCAN+rVV10", "starting_structure": "a calculated one from the Alexandria database"}, "ground_state": {"method": "r²SCAN+rVV10", "program": "our DFT code", "energy_above_hull_meV_per_atom": 56, "magnetic_order": "none"}, "notes_on_the_results": {"notes": ["Within 1.5 eV of the Fermi level the density of states, per eV and atom and averaged over about 0.1 eV, is highest (0.79) at −1.35 eV. It stays above half of that from −1.63 to −0.83 eV, which reaches beyond those 1.5 eV. Within 1.5 eV of the Fermi level it is lowest (0.18) at +0.70 eV."]}, "run_times": {"this_property": ["Our DFT code, r²SCAN+rVV10 single point with density of states, 2 runs (7 atoms, 320 k-points, 2,025-point k-mesh for the density of states): 37 to 52 s each on 16 vCPUs (AMD EPYC).", "Of these, the runs added for the analysis of the shells (methods run: r²SCAN+rVV10) used 14 vCPU-minutes.", "Of these, the runs added for the analysis of the Fermi level (methods run: r²SCAN+rVV10) used 9.9 vCPU-minutes.", "A calculation may also rest on runs that weren't added for it."]}}